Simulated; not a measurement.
{"formula": "Li2Ba2SbAs", "space_group": "P-6m2", "property": "point defect", "of": {"defect": "C on Sb's site"}, "method": {"name": "HSE06 supercell at one k-point, with the atoms held where r²SCAN+rVV10 left them after a search in PBEsol, and corrected for its size", "program": "VASP 6.6.1, with our DFT code for the band gap and the permittivities, and pydefect 0.10.1 for the correction"}, "notes": ["Charges from +3 to −1 were calculated, in a supercell of 48 atoms whose images lie 9.5 Å apart. There, at one mean-value k-point, away from Γ, VASP relaxed 19 defect structures with PBEsol, and then, with r²SCAN+rVV10, the best at each charge that the defect held. A relaxation stops, often at its first step in the second functional, once it is predicted to gain under 4 meV more in the first or 8 meV in the second, and that gain is counted. One that runs out of steps may have up to 50 meV left. The size correction (after Kumagai and Oba) uses a static permittivity of 17 to 29 by axis.", "Each charge's spin was chosen at a k-point that splits degenerate levels, and in PBEsol unless another came close there, so a higher one may be the true one. Only the nearest neighbours are listed, so longer bonds may be left out.", "The remaining notes are on the crystal's structure and ground state.", "Without spin–orbit coupling, a narrow gap in r²SCAN+rVV10 of a compound of Sb, Te, Hg or Tl can be too wide as well as too narrow.", "With spin–orbit coupling a gap in r²SCAN+rVV10 is usually too narrow, so it needn't be nearer the real one than the gap without."], "values": {"host_band_gap_eV": 1.34, "stable_charges": [1, 0, -1], "transition_levels": [{"charges": "+1/0", "above_valence_band_eV": 0.3, "below_conduction_band_eV": 1.04}, {"charges": "0/-1", "above_valence_band_eV": 0.72, "below_conduction_band_eV": 0.62}]}, "structure": {"cell": {"a": 4.76, "c": 8.955}, "sites": [["Li", "1a", 0, 0, 0], ["Li", "1d", "1/3", "2/3", 0.5], ["Ba", "2i", "2/3", "1/3", 0.2402], ["Sb", "1b", 0, 0, 0.5], ["As", "1c", "1/3", "2/3", 0]], "relaxed_in": "r²SCAN+rVV10", "starting_structure": "a calculated one from the Open Quantum Materials Database"}, "ground_state": {"method": "r²SCAN+rVV10", "program": "our DFT code", "energy_above_hull_meV_per_atom": 14, "magnetic_order": "none"}, "notes_on_the_results": {"notes": ["VASP then ran HSE06 on four of the defect's structures and on the perfect cell, with the atoms held. Those are the states that were stable in r²SCAN or might become so, and the hybrid hasn't tested any other charge. The valence-band top is the perfect cell's highest level, moved by r²SCAN's step from its k-point to the true top, and the gap of 1.3 eV is HSE06's by our DFT code. These values leave out spin–orbit coupling, which narrows the ground state's gap by 0.16 eV.", "As the Fermi level rises through the gap, the defect's charge goes from +1 to 0, then −1. (+1/0) lies 0.30 eV above the valence-band top and 1.04 eV below the conduction-band bottom. (0/−1) lies 0.72 eV above the valence-band top and 0.62 eV below the conduction-band bottom.", "Counting from the valence-band top, the study from r²SCAN+rVV10's energies, in the same gap, has (+1/0) at 0.19 eV; (0/−1) at 0.68 eV.", "At a charge of −1, it has 3 Li at 2.26 Å and 3 Ba at 2.97 Å, where Sb had 3 Li at 2.75 Å and 6 Ba at 3.60 Å (of which 3 Ba are now 4.07 to 4.19 Å away), and lies 0.7 Å off the site. At a charge of 0, with one unpaired electron and 74% of the atoms' spin on one C, it has 3 Li at 2.34 to 2.41 Å and 3 Ba at 2.85 to 3.29 Å, where Sb had 3 Li at 2.75 Å and 6 Ba at 3.60 Å (of which 3 Ba are now 4.04 to 4.19 Å away), and lies 0.6 Å off the site. At a charge of +1, with two unpaired electrons and 82% of the atoms' spin on one C, it has 3 Li at 2.40 to 2.52 Å and 3 Ba at 3.28 to 3.53 Å, where Sb had 3 Li at 2.75 Å and 6 Ba at 3.60 Å (of which 3 Ba are now 3.84 to 3.93 Å away), and lies 0.3 Å off the site."], "on_the_method": {"known_error": "Only two deep acceptors' levels were checked, which were 0.06 and 0.13 eV deeper than measured."}}, "run_times": {"this_property": ["Our DFT code, r²SCAN single point, 2 runs (6 atoms): 8 s (75 k-points) and 16 s (320 k-points) on 4 vCPUs (Intel Xeon).", "Our DFT code, r²SCAN single point with band energies, 3 runs (6 atoms): from 9 s (75 k-points, bands at 18 k-points) to 17 s (75 k-points, bands at 56 k-points) on 4 vCPUs (Intel Xeon), summing to 39 s.", "Our DFT code, HSE06 single point with band energies (6 atoms, 108 k-points, bands at 1 k-point): 53 s on 16 vCPUs (Intel Xeon).", "Our DFT code, r²SCAN DFPT Γ-point phonons, permittivity and Born charges with their ground state (6 atoms, 196 k-points, further k-points of its own for the field's response): 49 s on 16 vCPUs (Intel Xeon).", "pydefect, finite-size charge corrections, 32 runs: 2 to 6 s each on 4 vCPUs, summing to 97 s.", "Its runs, timed or not, include those on the perfect crystal, and the semilocal search for the defect's structures."]}}